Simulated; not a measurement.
{"formula": "Ba2SrAg2", "space_group": "P4/mbm", "property": "relaxed structure and formation energy", "method": {"name": "r²SCAN", "program": "dft", "known_error": "On alloys and other crystals with few anions or none in our tests, it missed measured formation enthalpies by 0.05 eV per atom and volumes by 1.5% on average. Its competing phases and elements may have used any of our builds. Put on one zero, their energies agreed within 0.13 meV per atom in nine of ten, but about one magnetic run in fifty ended in another state."}, "notes": ["A learned potential took the relaxation's first steps, and DFT finished it. No distortion of lower symmetry was looked for, except any that an order of spins or orbitals brings, so the crystal may be unstable against one.", "The hull is built from a list of measured and predicted phases of these elements, in the same method. Most of those were relaxed by a learned potential and then loosely by DFT, which in a few left the potential's cell as it was.", "In our tests the cohesive energies of 22 transition metals missed by 0.4 eV per atom on average, and a compound carries its elements' errors in proportion.", "The states at the Fermi level are averaged over about 0.1 eV.", "The formation energy is relative to bcc Ba, fcc Sr (ferromagnetic in r²SCAN, unlike the real metal; the moments lower that metal by about 8 meV per Sr atom) and fcc Ag.", "Our list of phases has no other structure of this formula, so none was compared."], "values": {"formation_energy_eV_per_atom": -0.219, "energy_above_hull_meV_per_atom": 7, "cohesive_energy_eV_per_atom": 2.54, "band_gap_eV": 0.0, "states_at_fermi_level_per_eV_per_atom": 0.64, "unenhanced_sommerfeld_coefficient_mJ_per_K2_per_mol_of_atoms": 1.51, "density_g_per_cm3": 4.98, "volume_Å3_per_atom": 38.53, "magnetic_order": "none", "dimensions_of_bonding": 3, "is_polar": false, "nearest_neighbours_Å": {"Ag–Ag": 2.99, "Ba–Ag": 3.55, "Sr–Ag": 3.56}, "neighbours": {"Ba": "6 Ag (4 at 3.55 and 2 at 3.62 Å) and 4 Sr at 4.11 Å", "Sr": "4 Ag at 3.56 Å and 8 Ba at 4.11 Å [distorted cuboctahedron]", "Ag": "1 Ag at 2.99 Å, 6 Ba (4 at 3.55 and 2 at 3.62 Å) and 2 Sr at 3.56 Å"}, "lowest_mixture_of_other_formulas": [{"formula": "BaAg", "space_group": "Pnma", "share_of_atoms": 0.453, "formation_energy_eV_per_atom": -0.267, "structure_is_from": "the Materials Project"}, {"formula": "SrAg", "space_group": "Pnma", "share_of_atoms": 0.347, "formation_energy_eV_per_atom": -0.29, "structure_is_from": "the Materials Project"}, {"formula": "Ba13Sr2", "space_group": "P-1", "share_of_atoms": 0.2, "formation_energy_eV_per_atom": -0.022, "structure_is_from": "Alexandria"}], "energy_above_that_mixture_meV_per_atom": 7}, "structure": {"cell": {"a": 8.908, "c": 4.856}, "sites": [["Ba", "4g", 0.168, 0.668, 0], ["Sr", "2b", 0, 0, 0.5], ["Ag", "4h", 0.3814, 0.8814, 0.5]], "relaxed_in": "r²SCAN", "before_relaxation": {"source": "a calculated one from the Open Quantum Materials Database", "space_group": "P4/mbm", "cell": {"a": 8.877, "c": 4.857}, "sites": [["Ba", "4g", 0.168, 0.668, 0], ["Sr", "2b", 0, 0, 0.5], ["Ag", "4h", 0.3784, 0.8784, 0.5]]}}, "notes_on_the_results": {"notes": ["The relaxed crystal is itself among the listed phases, one from OQMD.", "No lower state came from starting with parallel spins."]}, "run_times": {"relaxation_and_ground_state": ["The learned potential PET-MAD, first guess at the structure, which DFT may not use (10 atoms): 17 s on 4 vCPUs (AMD EPYC).", "r²SCAN single point, 4 runs (10 atoms): from 11 s (80 k-points, light settings) to 25 s (80 k-points, spin-polarised, light settings) on 4 vCPUs, summing to 84 s.", "r²SCAN relaxation, 2 runs (10 atoms): 13 s (250 k-points, 3 steps) and 14 s (108 k-points, 5 steps) on 16 vCPUs (AMD EPYC).", "r²SCAN single point with band energies (10 atoms, 128 k-points, bands at 74 k-points): 12 s on 16 vCPUs (AMD EPYC).", "Together these used 17 vCPU-minutes."]}}